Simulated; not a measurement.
{"material": "amorphous Si₄₉H₂₉N₂₂ at 2.211 g/cm³", "family": "covalent amorphous films", "design": {"base": "Si", "second": "N", "second_percent": 22, "third": "H", "third_percent": 29, "fourth": null, "fourth_percent": 0, "packing": 92}, "nominal_atomic_percent": {"H": 29.0, "N": 22.0, "Si": 49.0}, "method": "One cell of this glass, which learned potentials quenched from the melt and DFT then relaxed. One cell's values scatter about the glass's. Springs hindered gas molecules from forming while it was hot, and where there is Si they also hinder any O from bonding to C or H. The density is an input. So fast a quench leaves far more dangling bonds than a real film has, and the composition may really crystallise or unmix. VASP then calculated the cells in r²SCAN+rVV10 at one k-point, without spin. A cell counts as relaxed if no force is over 0.15 eV/Å. A learned potential proposes how the ions follow a strain or a field, and directions in which it slides are pinned. That can leave one cell's modulus a fifth too high. The moduli are Voigt's averages, an upper bound. Neighbours are counted within 0.4 Å of the sum of their covalent radii but not across four-membered rings, and their means are over the atoms other than hydrogen. The mean bond length averages each kind of bond's median, and leaves out bonds to hydrogen. The formation energy is from the elements' crystals and molecules, whose runs had their own cutoff and k-meshes, with no correction. The electrons' responses are plain r²SCAN's. The spectrum is of independent electrons on a finer mesh, with the empty bands raised by HSE06's shift. The index is at 633 nm, from ε∞ in a finite field, with that spectrum's dispersion. A defect's absorption can pull a cell's index below √ε∞.", "check_against_measurements": {"summary": "Against measurements on deposited films, at their measured densities, this method's mean error, and its root-mean-square error in a change, were: Young's modulus 15% high and 31% (9 cases, and 4 with no value); index 31% high and 76% (10 cases, and 7 with no value); dielectric constant κ 4% low and 23% (13 cases, and 1 with no value). Over amorphous materials of all sorts, they were 1% high and 2% for 50 bond lengths, and 1% high and 13% for 53 coordination numbers. The index did no better than predicting no change. No formation energy or thermal conductivity was compared.", "properties": {"Young's modulus": {"bar": "missed, with an error in a change of 31%, against a bar of 22% and 143% for predicting no change", "least_change_taken_as_resolved": "37%"}, "dielectric constant κ": {"bar": "missed, with an error in a change of 23%, against a bar of 15% and 40% for predicting no change", "least_change_taken_as_resolved": "27%"}, "mean bond length": {"bar": "missed, with an error in a change of 2.7% among films, against a bar of 2% and 22% for predicting no change", "least_change_taken_as_resolved": "4%"}, "mean coordination number": {"bar": "missed, with an error in a change of 13% (15% among films), against a bar of 10% and 69% for predicting no change", "least_change_taken_as_resolved": "17%"}}, "failed": {"refractive index": "an error in a change of 76%, against a bar of 3.5% and 18% for predicting no change"}}, "atoms_in_the_cell": {"H": 36, "N": 28, "Si": 62}, "density_g_per_cm3": 2.211, "youngs_modulus_gpa": 93.215, "mean_coordination": 3.678, "mean_bond_length_angstrom": 2.025, "formation_energy_ev_per_atom": -0.29, "pressure_gpa": 1.628, "bulk_modulus_gpa": 62.066, "shear_modulus_gpa": 37.295, "failures": [], "structure_from_the_learned_potential": {"cubic_cell_side_angstrom": 11.768, "positions_angstrom": {"H": [[6.052, 8.385, 1.648], [4.563, 6.142, 3.615], [9.526, 9.477, 3.896], [4.046, 8.297, 11.752], [1.386, 8.18, 4.752], [1.266, 0.366, 0.278], [3.886, 11.025, 11.158], [9.015, 6.533, 7.046], [2.668, 4.777, 3.692], [0.264, 1.623, 10.467], [7.07, 2.147, 8.212], [7.278, 9.044, 3.858], [6.615, 0.458, 10.063], [2.42, 7.168, 3.401], [8.889, 7.092, 4.514], [10.066, 8.7, 7.056], [10.837, 10.256, 8.543], [4.257, 5.03, 6.573], [2.119, 2.764, 10.644], [0.815, 2.909, 8.556], [5.324, 9.823, 1.968], [11.341, 3.223, 1.146], [4.774, 0.774, 3.607], [8.563, 9.509, 5.875], [11.083, 9.041, 4.952], [0.877, 3.798, 5.307], [11.092, 0.892, 1.465], [6.77, 6.78, 3.505], [0.85, 9.23, 10.202], [6.193, 5.362, 2.064], [1.884, 9.689, 2.526], [3.252, 9.713, 4.543], [4.456, 8.491, 3.421], [2.97, 4.793, 8.389], [6.408, 11.081, 3.281], [8.307, 10.815, 2.432]], "N": [[1.545, 0.358, 8.52], [2.903, 2.398, 4.655], [5.128, 3.872, 4.387], [4.975, 2.535, 6.756], [7.582, 2.883, 4.824], [8.451, 11.09, 7.998], [1.153, 10.441, 5.971], [5.718, 4.032, 0.001], [4.87, 2.373, 9.588], [6.121, 9.387, 1.527], [3.37, 0.254, 6.391], [11.551, 11.057, 3.401], [3.52, 11.681, 10.473], [2.727, 2.468, 11.402], [10.681, 1.101, 8.275], [9.376, 1.39, 3.283], [0.364, 2.165, 3.386], [5.543, 0.072, 8.038], [7.846, 0.245, 5.353], [1.319, 10.049, 10.575], [5.299, 1.086, 4.431], [0.752, 1.351, 6.128], [3.076, 10.032, 8.262], [10.356, 11.417, 5.935], [9.92, 2.36, 5.911], [6.713, 2.531, 2.316], [3.948, 3.253, 2.01], [5.186, 1.328, 0.344]], "Si": [[11.353, 7.615, 1.795], [11.467, 10.452, 5.04], [6.389, 11.37, 4.721], [6.631, 9.961, 11.745], [8.753, 10.895, 6.296], [7.654, 6.704, 7.788], [0.069, 6.416, 11.527], [5.411, 3.975, 10.045], [8.892, 9.498, 11.336], [0.557, 3.508, 2.236], [2.325, 10.947, 9.5], [5.857, 7.202, 6.378], [7.662, 4.457, 5.654], [9.832, 5.158, 0.269], [0.437, 9.898, 2.193], [1.111, 6.699, 7.507], [8.172, 7.955, 9.695], [9.313, 4.74, 2.511], [1.719, 0.083, 6.795], [6.625, 0.492, 11.546], [10.878, 1.153, 6.587], [8.537, 2.481, 2.165], [7.524, 4.962, 9.433], [1.195, 2.421, 4.87], [5.435, 2.804, 1.176], [8.382, 9.435, 2.961], [6.783, 10.601, 8.185], [7.998, 6.491, 11.493], [3.828, 7.236, 2.962], [10.034, 11.484, 11.158], [6.205, 2.64, 3.922], [9.119, 3.478, 10.601], [8.746, 1.659, 4.863], [5.873, 9.586, 6.243], [4.052, 1.609, 5.656], [2.577, 3.578, 0.95], [6.07, 8.933, 9.717], [3.602, 3.649, 3.656], [10.634, 7.344, 7.143], [11.425, 5.568, 3.221], [9.839, 4.026, 6.474], [7.976, 6.056, 3.958], [4.295, 10.871, 7.314], [10.011, 4.399, 8.769], [0.403, 1.556, 9.008], [11.45, 5.693, 5.701], [3.988, 6.98, 0.673], [5.641, 1.776, 8.169], [5.355, 4.144, 6.136], [11.023, 0.894, 2.92], [2.364, 5.635, 11.502], [8.708, 1.523, 0.038], [5.998, 5.65, 0.627], [11.265, 6.335, 9.176], [3.69, 5.466, 9.51], [4.029, 1.492, 10.836], [9.096, 8.011, 1.317], [2.233, 9.161, 5.472], [0.46, 10.915, 0.063], [9.936, 11.4, 8.877], [4.711, 7.365, 8.475], [2.858, 8.396, 7.572]]}}, "structure_relaxed_by_dft": {"cubic_cell_side_angstrom": 11.768, "positions_angstrom": {"H": [[6.149, 8.333, 1.677], [4.598, 6.13, 3.673], [9.487, 9.73, 3.888], [4.072, 8.269, 0.014], [1.311, 8.223, 4.698], [1.261, 0.442, 0.241], [4.135, 10.978, 10.843], [8.901, 6.71, 7.045], [2.656, 4.788, 3.697], [0.236, 1.69, 10.458], [7.127, 2.047, 8.192], [7.275, 9.134, 3.911], [6.676, 0.423, 10.099], [2.456, 7.192, 3.472], [8.874, 7.134, 4.51], [10.437, 8.691, 7.128], [10.803, 10.239, 8.562], [4.318, 4.99, 6.696], [2.241, 2.878, 10.555], [0.77, 2.954, 8.504], [5.295, 9.704, 1.995], [11.353, 3.207, 1.128], [4.757, 0.792, 3.584], [8.618, 9.436, 5.922], [11.015, 9.047, 4.917], [0.863, 3.789, 5.296], [11.095, 0.893, 1.427], [6.757, 6.79, 3.458], [0.753, 9.316, 10.154], [6.15, 5.285, 2.122], [1.945, 9.776, 2.486], [3.23, 9.68, 4.604], [4.515, 8.484, 3.482], [3.047, 4.571, 8.528], [6.246, 10.98, 3.307], [8.184, 10.926, 2.379]], "N": [[1.532, 0.41, 8.514], [2.901, 2.41, 4.661], [5.121, 3.874, 4.402], [5.006, 2.502, 6.747], [7.578, 2.862, 4.829], [8.423, 11.086, 7.999], [1.124, 10.443, 5.953], [5.765, 4.039, 11.766], [4.932, 2.379, 9.59], [6.132, 9.34, 1.556], [3.359, 0.248, 6.368], [11.564, 11.065, 3.383], [3.534, 11.691, 10.428], [2.758, 2.496, 11.345], [10.674, 1.081, 8.257], [9.38, 1.4, 3.26], [0.377, 2.168, 3.366], [5.511, 0.052, 8.055], [7.828, 0.187, 5.309], [1.259, 10.106, 10.549], [5.285, 1.086, 4.415], [0.74, 1.334, 6.108], [2.992, 10.05, 8.219], [10.325, 11.409, 5.92], [9.911, 2.34, 5.881], [6.717, 2.547, 2.325], [3.952, 3.256, 2.001], [5.186, 1.344, 0.341]], "Si": [[11.389, 7.657, 1.788], [11.439, 10.449, 5.025], [6.334, 11.33, 4.732], [6.607, 9.969, 0.017], [8.729, 10.85, 6.294], [7.559, 6.806, 7.909], [0.09, 6.435, 11.483], [5.476, 3.977, 10.042], [8.876, 9.558, 11.37], [0.564, 3.514, 2.224], [2.297, 10.98, 9.483], [5.758, 7.195, 6.448], [7.669, 4.459, 5.639], [9.853, 5.196, 0.258], [0.488, 9.935, 2.171], [1.314, 6.309, 7.451], [8.101, 7.913, 9.84], [9.308, 4.789, 2.507], [1.709, 0.071, 6.795], [6.625, 0.493, 11.593], [10.867, 1.138, 6.567], [8.539, 2.525, 2.18], [7.52, 4.701, 8.999], [1.188, 2.415, 4.868], [5.446, 2.816, 1.174], [8.337, 9.58, 2.976], [6.756, 10.576, 8.209], [8.044, 6.609, 11.748], [3.866, 7.232, 3.029], [10.004, 11.549, 11.159], [6.196, 2.639, 3.931], [8.982, 3.606, 10.595], [8.732, 1.621, 4.85], [5.863, 9.569, 6.285], [4.048, 1.603, 5.651], [2.582, 3.566, 0.929], [6.006, 8.929, 9.759], [3.6, 3.659, 3.654], [10.549, 7.22, 7.188], [11.441, 5.585, 3.201], [9.863, 4.019, 6.419], [7.964, 6.088, 3.95], [4.263, 10.864, 7.307], [10.063, 4.244, 8.714], [0.377, 1.602, 8.993], [11.441, 5.71, 5.662], [4.021, 6.965, 0.727], [5.675, 1.749, 8.166], [5.376, 4.122, 6.153], [11.031, 0.898, 2.892], [2.387, 5.634, 11.526], [8.676, 1.609, 0.027], [6.025, 5.633, 0.688], [11.364, 6.176, 9.102], [3.719, 5.439, 9.538], [4.052, 1.495, 10.813], [9.131, 8.122, 1.403], [2.177, 9.125, 5.493], [0.441, 10.988, 0.053], [9.913, 11.397, 8.872], [4.569, 7.41, 8.525], [2.686, 8.362, 7.614]]}}, "run_times": ["melt and quenches on learned NEPs in LAMMPS, and an anneal on PET-MAD-S 1.6, 6 runs (125 to 126 atoms): 3,873 to 4,157 s each on 4 vCPUs (Intel Xeon).", "r²SCAN+rVV10 relaxation in VASP, 6 runs (125 to 126 atoms): 758 to 1,359 s each on 16 vCPUs (AMD EPYC, Intel Xeon).", "r²SCAN response to a field in VASP, 3 runs (125 to 126 atoms): 730 to 3,252 s each on 16 vCPUs (AMD EPYC, Intel Xeon).", "r²SCAN+rVV10 force constants in VASP, 3 runs (125 to 126 atoms): 452 to 647 s each on 16 vCPUs (Intel Xeon).", "r²SCAN+rVV10 elastic constants in VASP, 6 runs (125 to 126 atoms): 1,234 to 1,923 s each on 16 vCPUs (AMD EPYC, Intel Xeon).", "HSE06 levels in VASP, 4 runs (125 to 126 atoms): 76 to 172 s each on 16 vCPUs (AMD EPYC).", "r²SCAN optical spectrum in VASP, 4 runs (125 to 126 atoms): 490 to 770 s each on 16 vCPUs (AMD EPYC).", "r²SCAN response to a field in VASP, with no result: 8,712 s on 16 vCPUs (AMD EPYC)."]}